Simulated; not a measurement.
{"formula": "Ca2AuSi2", "space_group": "C2/m", "property": "relaxed structure and formation energy", "method": {"name": "r²SCAN", "program": "our DFT code", "known_error": "On alloys and other crystals with few anions or none in our tests, it missed measured formation enthalpies by 0.05 eV per atom and volumes by 1.5% on average."}, "notes": ["A learned potential took the relaxation's first steps, and DFT finished it. No distortion of lower symmetry was looked for, except any that an order of spins or orbitals brings, so the crystal may be unstable against one.", "The values with spin–orbit coupling rest on a further run, with no atom moved. All the others leave it out. In our tests on six compounds, our DFT code and VASP differed by 0.01 eV per atom on average in the coupling's effect on the formation energy.", "The hull is built from a list of measured and predicted phases of these elements, in the same method. Most of those were relaxed by a learned potential and then loosely by DFT, which in a few left the potential's cell as it was.", "In our tests the cohesive energies of 22 transition metals missed by 0.4 eV per atom on average, and a compound carries its elements' errors in proportion.", "The states at the Fermi level are averaged over about 0.1 eV.", "A label such as Ca1 counts that element's sites, in the structure's order.", "The formation energy is relative to fcc Ca, fcc Au and diamond Si.", "Our list of phases has no other structure of this formula, so none was compared."], "structure": {"cell": {"a": 10.812, "b": 4.36, "c": 11.019, "beta": 120.83}, "sites": [["Ca", "4i", 0.047, 0, 0.34], ["Ca", "4i", 0.1953, 0, 0.1003], ["Au", "4i", 0.2497, 0, 0.676], ["Si", "4i", 0.3763, 0, 0.4254], ["Si", "4i", 0.4943, 0, 0.1068]], "relaxed_in": "r²SCAN", "before_relaxation": {"source": "a calculated one from the Alexandria database", "space_group": "C2/m", "cell": {"a": 10.664, "b": 4.422, "c": 10.686, "beta": 119.26}, "sites": [["Ca", "4i", 0.0237, 0, 0.3295], ["Ca", "4i", 0.1928, 0, 0.1056], ["Au", "4i", 0.2623, 0, 0.6609], ["Si", "4i", 0.3719, 0, 0.441], ["Si", "4i", 0.4881, 0, 0.107]]}}, "values": {"formation_energy_eV_per_atom": -0.687, "energy_above_hull_meV_per_atom": 18, "cohesive_energy_eV_per_atom": 4.07, "band_gap_eV": 0.0, "states_at_fermi_level_per_eV_per_atom": 0.32, "unenhanced_sommerfeld_coefficient_mJ_per_K2_per_mol_of_atoms": 0.76, "density_g_per_cm3": 4.96, "volume_Å3_per_atom": 22.3, "magnetic_order": "none", "formation_energy_with_spin_orbit_eV_per_atom": -0.701, "band_gap_with_spin_orbit_eV": 0.0, "states_at_fermi_level_with_spin_orbit_per_eV_per_atom": 0.32, "dimensions_of_bonding": 3, "is_polar": false, "nearest_neighbours_Å": {"Si–Si": 2.31, "Au–Si": 2.51, "Ca–Si": 3.06, "Ca–Au": 3.11}, "neighbours": {"Ca1": "4 Au (1 at 3.12, 2 at 3.16 and 1 at 3.19 Å) and 7 Si at 3.15 to 3.29 Å", "Ca2": "6 Si at 3.06 to 3.20 Å, 2 Au at 3.11 Å and 4 Ca (1 at 3.63, 2 at 3.70 and 1 at 3.73 Å)", "Au": "3 Si (2 at 2.51 and 1 at 2.57 Å) and 6 Ca at 3.11 to 3.19 Å", "Si1": "1 Si at 2.31 Å, 2 Au at 2.51 Å and 6 Ca at 3.08 to 3.29 Å", "Si2": "1 Si at 2.42 Å, 1 Au at 2.57 Å (Si–Si–Au 110°) and 7 Ca at 3.06 to 3.20 Å"}, "lowest_mixture_of_other_formulas": [{"formula": "Ca2AuSi3", "space_group": "Fmmm", "share_of_atoms": 0.6, "formation_energy_eV_per_atom": -0.688, "structure_is_by_analogy": true}, {"formula": "CaSi", "space_group": "Cmcm", "share_of_atoms": 0.2, "formation_energy_eV_per_atom": -0.609, "structure_is_from": "the Materials Project"}, {"formula": "CaAu", "space_group": "P2_1/m", "share_of_atoms": 0.2, "formation_energy_eV_per_atom": -0.853, "structure_is_by_analogy": true}], "energy_above_that_mixture_meV_per_atom": 18}, "notes_on_the_results": {"notes": ["No moments survive from a start with parallel spins."]}, "run_times": {"relaxation_and_ground_state": ["The learned potential PET-MAD, first guess at the structure, which DFT may not use (10 atoms): 14 s on 4 vCPUs (AMD EPYC).", "Our DFT code, r²SCAN single point, 2 runs (10 atoms): 9 s (192 k-points, light settings) and 20 s (50 k-points, spin-polarised) on 4 vCPUs (AMD EPYC).", "Our DFT code, r²SCAN single point, 2 runs (10 atoms): 12 s (450 k-points) and 13 s (192 k-points, spin-polarised, light settings) on 16 vCPUs.", "Our DFT code, r²SCAN relaxation (10 atoms, 240 k-points, 11 steps): 34 s on 16 vCPUs (AMD EPYC).", "Our DFT code, r²SCAN single point with band energies (10 atoms, 240 k-points, bands at 278 k-points): 11 s on 16 vCPUs (AMD EPYC).", "Our DFT code, r²SCAN single point with density of states (10 atoms, 100 k-points, 800-point k-mesh for the density of states): 7 s on 16 vCPUs (AMD EPYC).", "Our DFT code, r²SCAN+SOC single point with density of states (10 atoms, 100 k-points, 800-point k-mesh for the density of states): 79 s on 16 vCPUs (AMD EPYC).", "Together these used 44 vCPU-minutes."]}}